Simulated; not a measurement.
{"formula": "CuIn5Se8", "space_group": "P-42m", "property": "lattice thermal conductivity", "of": {"temperature_K": 300}, "method": {"name": "the phonons' Boltzmann equation with three-phonon, four-phonon and isotope scattering, and wave-like tunnelling between branches, on forces from r²SCAN+rVV10", "program": "The DFT code, phono3py 4.13 and FourPhonon 1.3, with our own scripts for the force constants", "known_error": "In our test of r²SCAN near 300 K on 44 crystals that are bonded in three dimensions, it lay typically 13% above single crystals' measured values and 50% above polycrystals', and one in ten was off by a factor of 2."}, "notes": ["The crystal is taken as perfectly ordered, and any mixing of its elements on one kind of site, as in a solid solution, would usually lower the conductivity, and greatly if their masses differ widely.", "The conductivity is a mean over directions, for the perfect lattice as it is at 0 K, whether or not that survives to this temperature.", "The force constants were fitted to the forces in 100 randomly displaced supercells, with Born charges found by perturbation theory with r²SCAN.", "The strongest bonds set the cubic forces' share, which says little of a loosely held atom.", "The carriers' medians are weighted by the heat that each mode carries, and that of the free path needn't be the product of the other two. These medians follow whichever modes still carry the heat, so more scattering can raise them.", "Branches are counted from the lowest at each wavevector.", "The phonons' mesh has 605 wavevectors, and a listed mode's share of the heat is that of all its equivalent wavevectors together. The modes nearest Γ also stand for the longer waves that the mesh misses, so their shares, and those of the lowest frequencies, depend on the mesh. The four-phonon rates are sampled at random, so the lifetime and share of a mode that is scattered mostly that way can be far off.", "Tunnelling between branches is in the conductivity, and is left out of the shares of the heat and of the medians.", "An element's sites are numbered in the order in which the structure lists them.", "Wavevectors q are in the reciprocal axes of the conventional cell.", "The remaining notes are on the crystal's structure and ground state.", "r²SCAN+rVV10 puts Cu's and Ag's filled d levels too high, so such a compound's gap is typically 0.6 to 1.1 eV too narrow, and can close."], "values": {"conductivity_W_per_m_K": 3.2, "conductivity_by_axis_W_per_m_K": {"a": 3.5, "b": 3.5, "c": 2.8}, "isotopically_pure_conductivity_W_per_m_K": 3.3, "conductivity_in_100_nm_grains_W_per_m_K": 2.0, "conductivity_by_axis_within_one_100_nm_grain_W_per_m_K": {"a": 2.2, "b": 2.2, "c": 1.6}, "frequency_below_which_heat_is_carried_in_100_nm_grains_cm-1": {"50%": 37, "90%": 68}, "percent_of_heat_by_the_lowest_three_branches_in_100_nm_grains": 55, "lattice_thermal_diffusivity_mm2_per_s": 2.3, "isochoric_heat_capacity_MJ_per_m3_K": 1.44, "heat_carriers": {"median_free_path_nm": 57, "median_speed_km_per_s": 1.6, "median_lifetime_ps": 30, "percent_of_heat_capacity_that_carries_half_the_heat": 1.1}, "frequency_below_which_heat_is_carried_cm-1": {"50%": 30, "90%": 62}, "percent_of_heat_by_frequency_cm-1": {"0 to 20": 26, "20 to 30": 22, "30 to 40": 21, "40 to 50": 10, "50 to 60": 8, "60 to 70": 6, "70 to 80": 2, "over 80": 3}, "percent_of_heat_by_branch": {"1": 26, "2": 20, "3": 22, "4": 6, "5": 5, "6": 2, "7 to 42": 19}, "modes_that_carry_the_most_heat": [{"branch": 3, "at": "q = (1/11, 0, 0)", "equivalent_wavevectors": 4, "frequency_cm-1": 16, "speed_km_per_s": 2.9, "lifetime_ps": 120, "percent_of_heat": 4.1}, {"branch": 3, "at": "q = (1/11, 0, 1/5)", "equivalent_wavevectors": 8, "frequency_cm-1": 26, "speed_km_per_s": 3.1, "lifetime_ps": 49, "percent_of_heat": 3.4}, {"branch": 1, "at": "q = (1/11, 0, 0)", "equivalent_wavevectors": 4, "frequency_cm-1": 11, "speed_km_per_s": 2.1, "lifetime_ps": 190, "percent_of_heat": 3.2}, {"branch": 1, "at": "q = (1/11, 0, 1/5)", "equivalent_wavevectors": 8, "frequency_cm-1": 11, "speed_km_per_s": 1.4, "lifetime_ps": 180, "percent_of_heat": 2.6}, {"branch": 2, "at": "q = (1/11, 0, 0)", "equivalent_wavevectors": 4, "frequency_cm-1": 12, "speed_km_per_s": 2.2, "lifetime_ps": 110, "percent_of_heat": 2.2}, {"branch": 3, "at": "q = (1/11, 1/11, 1/5)", "equivalent_wavevectors": 8, "frequency_cm-1": 34, "speed_km_per_s": 3.2, "lifetime_ps": 30, "percent_of_heat": 1.9}, {"branch": 3, "at": "q = (1/11, 1/11, 0)", "equivalent_wavevectors": 4, "frequency_cm-1": 26, "speed_km_per_s": 3.2, "lifetime_ps": 53, "percent_of_heat": 1.9}, {"branch": 3, "at": "q = (0, 0, 1/5)", "equivalent_wavevectors": 2, "frequency_cm-1": 17, "speed_km_per_s": 3.0, "lifetime_ps": 91, "percent_of_heat": 1.8}], "heat_capacity_weighted_anharmonic_linewidth_percent_of_frequency": 1.4, "cubic_forces_at_classical_thermal_displacements_percent_of_harmonic": 20, "four_phonon_percent_of_heat_carrying_phonons_scattering": 17, "tunnelling_percent_of_conductivity": 3}, "structure": {"cell": {"a": 5.78, "c": 11.51}, "sites": [["Cu", "1a", 0, 0, 0], ["In", "1b", 0.5, 0.5, 0.5], ["In", "4m", 0, 0.5, 0.2378], ["Se", "4n", 0.2263, 0.2263, 0.3842], ["Se", "4n", 0.2583, 0.2583, 0.8963]], "relaxed_in": "r²SCAN+rVV10", "starting_structure": "a calculated one from the Materials Project"}, "ground_state": {"method": "r²SCAN+rVV10", "program": "dft", "energy_above_hull_meV_per_atom": 1, "magnetic_order": "none"}, "notes_on_the_results": {"notes": ["The conductivity would be 23% higher without four-phonon scattering, and 1% lower in the relaxation-time approximation.", "Our own correction for the longest sound waves, which phono3py's mesh samples poorly, gives 12% of the conductivity.", "The grains' walls are taken to scatter every phonon. The conductivity in grains includes 0.11 W/(m K) of tunnelling, which was calculated again with the walls' scattering added to the modes' widths. The values by axis within one grain include tunnelling.", "Tunnelling isn't calculated again for the mean values without four-phonon scattering and with one isotope of each element, but is held at 0.11 W/(m K).", "By the fitted force constants, the lowest optical mode at Γ is 40 cm⁻¹, moving the atoms mostly perpendicular to c, with 48% of its kinetic energy on In (47% on In2), 40% on Se (25% on Se2 and 15% on Se1) and 12% on Cu; and the lowest mode of the waves that double the cell, at Z, is 26 cm⁻¹, moving the atoms mostly perpendicular to c, with 57% of its kinetic energy on In (41% on In2 and 16% on In1) and 43% on Se (33% on Se1). Under 40 cm⁻¹ the fit can be off by tens of cm⁻¹, and can hide a weak instability. A mode can be low because its atoms are heavy, so these shares needn't show which atom is held most loosely.", "A separate calculation of its harmonic spectrum, by frozen waves, found no imaginary mode at its own wavevectors."]}, "run_times": {"this_property": ["Drawing of randomly displaced supercells: 1 s on 4 vCPUs (AMD EPYC).", "r²SCAN+rVV10 single point, 104 runs: from 13 s (42 atoms, 12 k-points) to 3.0 min (56 atoms, 30 k-points) on 16 vCPUs, summing to 2.2 h.", "r²SCAN DFPT permittivity and Born charges with their ground state (14 atoms, 100 k-points, further k-points of its own for the field's response): 69 s on 16 vCPUs (AMD EPYC).", "phono3py and FourPhonon, phonon Boltzmann transport with three-phonon scattering and randomly sampled four-phonon processes, after a fit of force constants to given forces (14 atoms, 605 three-phonon q-points): 3.7 min on 16 vCPUs (Intel Xeon).", "Together these used 37 vCPU-hours."]}}